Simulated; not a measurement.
{"material": "amorphous Ni₈₁P₁₉", "nominal_atomic_percent": {"Ni": 81.0, "P": 19.0}, "how_its_cells_were_made": "The learned potential PET-MAD-S 1.6 cooled 6 melts of about 100 atoms (starting temperature 1500 to 1800 K) at 17 to 20 K/ps, with its pressure corrected to DFT's, to 45% of their starting temperature, and then to 300 K in a few ps. VASP, in r²SCAN at one k-point, with collinear spin from a ferromagnetic start, then relaxed each glass's atoms and volume at 0 K. So fast a quench leaves more disorder than a real glass has, and the composition may really crystallise or unmix.", "cell": "Number 5 of 6. One cell's values scatter about the glass's.", "atoms_in_the_cell": {"Ni": 83, "P": 20}, "structure": {"method": "A learned potential's quench, relaxed in r²SCAN by VASP.", "cubic_cell_side_angstrom": 10.364, "positions_angstrom": {"Ni": [[9.16, 8.75, 4.01], [4.3, 0.52, 5.27], [6.2, 2.26, 5.77], [4.05, 1.48, 7.49], [0.64, 0.45, 2.24], [5.63, 2.97, 8.46], [7.31, 1.68, 10.02], [3.94, 1.34, 2.84], [9.54, 8.8, 1.58], [4.67, 5.74, 2.17], [3.72, 3.6, 2.05], [2.8, 3.06, 6.17], [9.31, 4.67, 2.57], [1.73, 8.46, 2.09], [7.1, 9.12, 2.56], [5.98, 9.05, 5.26], [3.11, 4.66, 4.15], [5.76, 7.46, 3.43], [9.25, 0.63, 0.62], [10.14, 7.52, 8.84], [3.25, 7.21, 3.69], [1.34, 4.22, 2.53], [2.35, 3.75, 0.19], [5.44, 5.71, 7.76], [0.33, 5.07, 0.5], [8.99, 6.41, 4.6], [9.12, 2.68, 6.15], [2.63, 10.24, 8.81], [7.11, 5.53, 2.89], [1.76, 2.05, 8.08], [7.66, 1.37, 7.7], [1.56, 5.77, 8.77], [4.39, 7.11, 6.0], [7.23, 9.42, 0.04], [1.98, 0.01, 6.4], [8.48, 4.04, 0.37], [2.7, 7.8, 9.75], [2.6, 5.5, 6.41], [5.59, 2.27, 1.3], [9.37, 4.93, 8.58], [8.88, 6.57, 0.56], [4.2, 7.98, 1.38], [6.67, 6.27, 5.53], [5.25, 10.27, 1.28], [7.21, 4.29, 6.99], [1.15, 8.25, 4.72], [4.46, 9.38, 3.33], [10.23, 2.72, 1.29], [8.05, 0.17, 5.57], [2.84, 10.31, 1.17], [5.52, 7.85, 9.11], [0.15, 0.35, 4.7], [6.24, 0.89, 3.58], [7.89, 4.15, 4.61], [0.37, 6.42, 6.42], [6.5, 7.12, 1.01], [4.37, 5.86, 10.08], [2.31, 10.15, 3.8], [0.73, 4.02, 7.09], [9.04, 9.85, 8.89], [7.1, 5.66, 9.38], [9.83, 8.75, 6.44], [8.26, 6.76, 7.3], [6.26, 4.53, 0.95], [10.06, 0.73, 7.15], [5.65, 0.27, 8.97], [9.92, 2.51, 3.61], [1.25, 1.37, 10.28], [0.33, 4.38, 4.75], [3.46, 4.08, 8.3], [4.31, 9.26, 7.29], [2.12, 7.97, 7.19], [3.81, 1.69, 9.97], [4.9, 4.31, 5.96], [2.43, 6.12, 1.37], [7.17, 9.03, 7.55], [8.74, 0.5, 3.05], [0.2, 6.68, 2.67], [9.58, 2.2, 9.07], [1.96, 2.24, 4.0], [7.74, 2.81, 2.32], [0.77, 9.41, 10.31], [5.68, 3.62, 3.5]], "P": [[1.46, 6.14, 4.43], [0.73, 7.26, 0.5], [3.28, 8.85, 5.29], [7.22, 0.73, 1.56], [0.77, 3.68, 9.2], [5.02, 5.67, 4.29], [2.09, 2.1, 1.78], [7.88, 7.71, 9.27], [9.15, 4.93, 6.29], [4.22, 9.38, 9.99], [7.93, 2.03, 4.41], [0.73, 9.45, 8.13], [0.88, 2.07, 5.91], [4.18, 2.58, 4.62], [3.55, 6.56, 8.11], [7.72, 3.41, 8.84], [4.56, 3.71, 10.25], [8.28, 7.27, 2.58], [7.87, 8.14, 5.63], [5.92, 0.35, 6.8]]}}, "density": {"method": "The volume that VASP's r²SCAN gave after the learned potential's quench.", "known_error": "Against 31 measured amorphous metals it was 3% high on average, and its root-mean-square error in a change was 9%.", "g_per_cm3": 8.19}}